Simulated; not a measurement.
{"formula": "Ti5Te4", "space_group": "I4/m", "property": "shifts of the vibrations at Γ with pressure", "method": {"name": "harmonic modes at Γ, from force constants by displacements in r²SCAN, in cells with 2% less and more volume, with the shape and atoms relaxed, in the same magnetic order", "program": "The DFT code, with our own scripts for the modes and their slopes", "known_error": "In our only test on a metal, Sb, the slope was nearly twice the measured one, while in 14 insulators without moments, half of 62 measured slopes, all under 10 cm⁻¹ per GPa, were met within 0.4."}, "notes": ["A Grüneisen parameter is −d ln ν/d ln V, and a slope is that times the frequency over the bulk modulus, both at zero pressure and 0 K.", "In our tests, two codes' Grüneisen parameters differed by up to 0.15 for lines above 170 cm⁻¹, and mostly by up to 0.4 for those from 90 to 150, and none under 90 was compared. For a line near 90 cm⁻¹ that pressure softens fast, they were −5.9 and −4.4.", "The magnetic order lowers the symmetry, and so splits some lines. Their means are given.", "The k-points can move a metal's low modes far: in our tests a denser mesh raised one by half in one metal, and made a large imaginary one real in another.", "Wavevectors q are in the reciprocal axes of the conventional cell.", "The values leave out spin–orbit coupling."], "caution": "Some of these results are doubtful; see the notes after them.", "structure": {"cell": {"a": 10.302, "c": 3.93}, "sites": [["Ti", "2a", 0, 0, 0], ["Ti", "8h", 0.3185, 0.3926, 0], ["Te", "8h", 0.0683, 0.2724, 0]], "relaxed_in": "r²SCAN", "starting_structure": "a measured one from the Crystallography Open Database"}, "values": {"highest_mode_slope_cm-1_per_GPa": null, "highest_mode_gruneisen_parameter": null, "least_gruneisen_parameter_of_modes_from_50_cm-1": null, "modes": [{"frequency_cm-1": 76, "symmetry": "Ag", "allowed_in": "Raman", "gruneisen_parameter": 1.2, "slope_cm-1_per_GPa": 2.5, "kinetic_energy_and_motion": "Te 79%, Ti 21%"}, {"frequency_cm-1": 85, "symmetry": "Bg", "allowed_in": "Raman", "gruneisen_parameter": 0.0, "slope_cm-1_per_GPa": 0.1, "kinetic_energy_and_motion": "Te 78%, Ti 22%"}, {"frequency_cm-1": 96, "symmetry": "Eg", "allowed_in": "Raman", "gruneisen_parameter": 0.9, "slope_cm-1_per_GPa": 2.3, "kinetic_energy_and_motion": "Te 87%"}, {"frequency_cm-1": 118, "symmetry": "Eu", "allowed_in": "infrared", "gruneisen_parameter": 1.8, "slope_cm-1_per_GPa": 5.4, "kinetic_energy_and_motion": "Te 87%"}, {"frequency_cm-1": 119, "symmetry": "Bu", "allowed_in": "neither Raman nor infrared", "gruneisen_parameter": 1.6, "slope_cm-1_per_GPa": 4.9, "kinetic_energy_and_motion": "Te 100%"}, {"frequency_cm-1": 125, "symmetry": "Bg", "allowed_in": "Raman", "gruneisen_parameter": 1.1, "slope_cm-1_per_GPa": 3.7, "kinetic_energy_and_motion": "Te 55%, Ti 45%"}, {"frequency_cm-1": 131, "symmetry": "Ag", "allowed_in": "Raman", "gruneisen_parameter": 0.3, "slope_cm-1_per_GPa": 1.2, "kinetic_energy_and_motion": "Te 93%"}, {"frequency_cm-1": 149, "symmetry": "Bg", "allowed_in": "Raman", "gruneisen_parameter": 1.0, "slope_cm-1_per_GPa": 3.9, "kinetic_energy_and_motion": "Te 57%, Ti 43%"}, {"frequency_cm-1": 166, "symmetry": "Au", "allowed_in": "infrared", "gruneisen_parameter": null, "slope_cm-1_per_GPa": null, "kinetic_energy_and_motion": "Ti 81%, Te 19%"}, {"frequency_cm-1": 182, "symmetry": "Eu", "allowed_in": "infrared", "gruneisen_parameter": 1.52, "slope_cm-1_per_GPa": 7.2, "kinetic_energy_and_motion": "Ti 77%, Te 23%"}, {"frequency_cm-1": 196, "symmetry": "Ag", "allowed_in": "Raman", "gruneisen_parameter": 2.21, "slope_cm-1_per_GPa": 11.2, "kinetic_energy_and_motion": "Ti 87%"}, {"frequency_cm-1": 216, "symmetry": "Bu", "allowed_in": "neither Raman nor infrared", "gruneisen_parameter": null, "slope_cm-1_per_GPa": null, "kinetic_energy_and_motion": "Ti 100%; stretches Ti–Te"}, {"frequency_cm-1": 217, "symmetry": "Eg", "allowed_in": "Raman", "gruneisen_parameter": 1.52, "slope_cm-1_per_GPa": 8.5, "kinetic_energy_and_motion": "Ti 87%; stretches Ti–Te"}, {"frequency_cm-1": 225, "symmetry": "Ag", "allowed_in": "Raman", "gruneisen_parameter": 1.49, "slope_cm-1_per_GPa": 8.7, "kinetic_energy_and_motion": "Ti 84%, Te 16%; stretches Ti–Te"}, {"frequency_cm-1": 232, "symmetry": "Eu", "allowed_in": "infrared", "gruneisen_parameter": 1.57, "slope_cm-1_per_GPa": 9.4, "kinetic_energy_and_motion": "Ti 83%, Te 17%; stretches Ti–Te"}, {"frequency_cm-1": 247, "symmetry": "Bg", "allowed_in": "Raman", "gruneisen_parameter": 1.03, "slope_cm-1_per_GPa": 6.6, "kinetic_energy_and_motion": "Ti 90%; stretches Ti–Te"}, {"frequency_cm-1": 249, "symmetry": "Au", "allowed_in": "infrared", "gruneisen_parameter": null, "slope_cm-1_per_GPa": null, "kinetic_energy_and_motion": "Ti 87%; stretches Ti–Te"}, {"frequency_cm-1": 263, "symmetry": "Eu", "allowed_in": "infrared", "gruneisen_parameter": null, "slope_cm-1_per_GPa": null, "kinetic_energy_and_motion": "Ti 95%; stretches Ti–Te"}], "bulk_modulus_GPa": 39, "percent_change_of_axes_for_1_percent_of_volume": {"a": 0.23, "c": 0.54}}, "ground_state": {"method": "r²SCAN", "program": "dft", "energy_above_hull_meV_per_atom": 0, "magnetic_order": "antiferromagnetic"}, "notes_on_the_results": {"notes": ["The lines at 166, 216, 249 and 263 cm⁻¹ move too unevenly on the two sides to have a single slope. Squeezing and stretching give Grüneisen parameters of 0.50 and 1.41 at 166 cm⁻¹; 2.32 and 4.08 at 216 cm⁻¹; 1.12 and 2.84 at 249 cm⁻¹; 0.88 and 1.50 at 263 cm⁻¹. Any other figure for such a line is the mean of the two sides', and counts as no value.", "If it's really a metal, free electrons largely hide the infrared lines.", "Its harmonic spectrum, by frozen waves, has a mode of 13i cm⁻¹ at q = (1/2, 0, 1/2), so the crystal may distort at 0 K, and all of this is for the undistorted structure. r²SCAN can invent an imaginary mode in a magnetic metal: in our test it gave a stable ferromagnet (hcp Co) a large one, in two programs.", "The remaining notes are on the crystal's structure and ground state.", "Its volume ends 7% larger than in the measured structure from which it began, which is beyond the usual error.", "Only some starts reach its moments, and DFT often gives such a metal moments that the real one lacks, so this one's may not be real.", "In its magnetic order, a distortion strains the crystal by up to 1.7% and shifts atoms by up to 0.07 Å, which is averaged out in the structure that is given."]}, "run_times": {"this_property": ["r²SCAN relaxation in a fixed cell, 11 runs (18 atoms, 245 k-points, spin-polarised): from 97 s (3 steps) to 4.3 min (4 steps) on 16 vCPUs, summing to 37 min.", "r²SCAN finite-difference Γ-point phonons with their ground state, 3 runs (18 atoms, 245 k-points, spin-polarised): 2.3 to 3.4 h each on 16 vCPUs, summing to 8.8 h.", "Together these used 151 vCPU-hours."]}}